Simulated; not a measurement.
{"film": "amorphous Ga–Zn oxide (Ga:Zn = 1:5)", "defect": "an oxygen vacancy", "method": "Plane-wave PAW DFT in VASP 6.6.1, with the potentials In_d, Ga_d_GW, Zn, O and H, at 450 eV, in a periodic amorphous cell of about 72 metal atoms, made self-consistent at the one k-point (¼, ¼, ¼). Each run begins with a rough one in PBEsol, which in a charged cell gives a BRMIX warning, as it starts from neutral atoms. Every run is a single point at a structure that r²SCAN relaxed in our DFT code, in a cell that a learned potential had quenched. A defect's structure is a minimum from a search about one site. It needn't be the lowest there, nor its charge the stable one. The cell has one defect for about 100 O, and a uniform background cancels any charge. Its O are matched to the perfect film's by the least movement, which also names any vacant site, and a distance from the defect is from the nearest of that site and its H. r²SCAN and LAK are meta-GGAs, and HSE06 is a screened hybrid. A quadrupole coupling, as NMR sees it, is C_Q = eQV_zz/h, where V_zz is the largest principal value in size of the electric field gradient at the nucleus, with the atoms at rest and no spin. η is that tensor's asymmetry, from 0 to 1, and near 1 the sign of C_Q means little. Q is 2.85783 for ²H, −25.58 for ¹⁷O, 772 for ¹¹⁵In, 107 for ⁷¹Ga and 122 for ⁶⁷Zn, in mb (Pyykkö, Mol. Phys. 116, 1328, 2018), the last good to 8%. The cores are frozen, so their polarisation is left out. The atoms described are any H, any hydroxyl's O, the nearest metal to any H on metal and, where electrons are trapped, the nearby metal or pair of metals whose spheres gain most s electrons in r²SCAN. Beside an H, those must also match the metals that hold the electrons in our DFT code. If that leaves no O or no metal, the most changed one is added, which is that within 4 Å whose 1s level the defect moves most, up or down. In, Ga and Zn count as bonded to O within 2.65, 2.35 and 2.5 Å, and to H within 2.45, 2.2 and 2.25, and H to O within 1.3.", "film's_making": "The film is modelled by 7 cubic, periodic and stoichiometric cells of 150 atoms, with no surface and no hydrogen of their own. A learned potential cooled each from a melt, at 30 K/ps from 1,900 to 700 K, at no pressure. Most compositions were cooled more slowly, but those like this one then tend to crystallise. 1 more of this film's cells was dropped for beginning to crystallise. r²SCAN relaxed the cells to zero pressure, though a cube keeps a shear stress of about 1 GPa, and aged them: it put a vacancy (neutral, and +2) or a proton at each O, or a hydride beside each metal atom, relaxed, undid that and relaxed again, and kept any form that was over 0.04 eV lower with no O–O or metal–metal bond. A wider search can still find lower ones. A sputtered or ALD film isn't made so, and its structure may differ.", "known_errors": "Against PySCF's r²SCAN with all electrons in 11 small molecules, the gradients at In, Ga and Zn were on average 10 to 12% too small with the usual potentials, and 2 to 4% with semicore ones, which free the next s and p shells. With either they were about 4% too small at O, and 3% too large at H. In four cells of amorphous InGaZnO₄, semicore potentials raised In's by 10%, Ga's by 9% and Zn's by 4%. No value here is corrected for that. In five defects' cells with the usual potentials, a cutoff of 600 eV or four k-points moved an element's in r²SCAN by under 1% on average. No larger cell was tried, and no second code has repeated a film.", "lab_check": "Against seven measured couplings of Zn, Ga and O in crystalline oxides and hydroxides, r²SCAN's median miss was 20%, which misses our bar of 15%, LAK's 20% and HSE06's 18%. r²SCAN's were 20 to 26% too small at three Ga, 43% at the one Zn, and up to 17% too large at three O. With semicore potentials, which we tried afterwards, its median miss was 18%. We found none at In or H, or in a film.", "series": "Quadrupole couplings: oxygen vacancies in amorphous Ga–Zn oxide (Ga:Zn = 1:5)", "cell": {"name": "cell 4, site 130", "atoms_with_no_defect": "Ga12 Zn60 O78", "side_Å": 12.46, "film's_density_g/cm³": 5.27}, "charge": "+2", "metals_about_the_vacant_site_in_the_perfect_film": "GaZn3", "atoms_within_4_Å_of_the_defect_or_described_below,_by_their_numbers_in_this_cell,_xyz_in_Å": "the vacant site: 0.00 0.00 0.00; Ga 6: -0.86 -1.74 0.55; Zn 18: 0.54 -0.33 -1.96; O 131: -0.29 -1.78 -1.28; O 81: 0.70 -1.75 1.50; Zn 52: 2.37 -0.90 0.42; O 114: -1.89 -0.74 1.69; O 106: 2.35 0.30 -1.20; Zn 70: -0.41 2.61 0.62; O 134: -2.22 2.20 -0.01; O 100: 0.48 1.30 -2.82; Ga 8: 1.76 2.12 -1.72; O 109: 1.26 3.00 -0.22; O 82: -0.40 2.12 2.48; O 74: 2.72 -0.26 2.19; Zn 17: -3.42 0.16 1.11; O 87: 2.37 -2.84 -0.31; O 119: -2.03 -3.13 0.37; Ga 11: 1.58 -1.42 3.18; Zn 56: 1.03 -3.33 -1.69", "nuclei": [{"nucleus": "¹⁷O of atom 131", "is": "the most changed O within 4 Å", "neighbours_(and_how_many_O_each_metal_has)": "Zn at 1.80 Å (3 O), Ga at 1.91 Å (4 O), Zn at 2.08 Å (4 O)", "from_the_defect_Å": 2.21, "in_the_perfect_film": "Zn at 1.84 Å (4 O), Zn at 1.92 Å (4 O), Zn at 1.92 Å (4 O)", "moved_from_there_Å": 1.12, "in_the_perfect_film_in_r²SCAN": {"C_Q_MHz": 3.21, "η": 0.19}, "C_Q_MHz": {"r²SCAN": 4.67, "LAK": 4.43, "HSE06": 4.79}, "η": {"r²SCAN": 0.64, "LAK": 0.65, "HSE06": 0.66}}, {"nucleus": "⁶⁷Zn of atom 18", "is": "the most changed metal within 4 Å", "neighbours": "O at 1.80, 1.84 and 2.06 Å; nearest metal Ga at 2.75 Å", "from_the_defect_Å": 2.06, "in_the_perfect_film": "O at 1.84, 1.88, 1.96 and 2.46 Å; nearest metal Ga at 2.85 Å", "moved_from_there_Å": 0.36, "in_the_perfect_film_in_r²SCAN": {"C_Q_MHz": 47.1, "η": 0.47}, "C_Q_MHz": {"r²SCAN": 51.4, "LAK": 51.6, "HSE06": -53.0}, "η": {"r²SCAN": 0.94, "LAK": 0.92, "HSE06": 0.98}}], "other_atoms_within_4_Å": {"columns": "the atom (and its neighbours), its distance from the defect in Å, C_Q in MHz in the perfect film in r²SCAN, the same here in r²SCAN, LAK and HSE06, and η here in r²SCAN", "rows": ["Ga 6 (4 O) 2.02 -16.8 28.3 28.2 29.3 0.17", "O 81 (Ga2Zn2, was Ga2Zn) 2.41 -4.66 -4.04 -3.84 -4.23 0.07", "Zn 52 (4 O) 2.57 -20.6 27.7 28.4 28.1 0.70", "O 114 (GaZn2, was GaZn3) 2.64 3.90 5.27 4.98 5.43 0.23", "O 106 (GaZn3) 2.66 4.00 3.06 2.82 3.19 0.60", "Zn 70 (3 O, was 4 O) 2.71 12.5 46.1 47.1 46.7 0.23", "O 134 (GaZn2) 3.12 4.09 2.70 2.51 2.78 0.94", "O 100 (Ga2Zn) 3.14 4.83 4.74 4.44 4.90 0.40", "Ga 8 (4 O) 3.25 18.2 27.3 27.2 28.4 0.32", "O 109 (GaZn2) 3.26 5.66 6.00 5.53 6.19 0.09", "O 82 (Zn4) 3.28 -1.54 -2.20 -2.03 -2.30 0.89", "O 74 (GaZn2) 3.50 4.31 3.81 3.50 3.94 0.10", "Zn 17 (3 O) 3.60 57.6 48.4 49.2 49.1 0.22", "O 87 (Zn4) 3.71 -1.56 2.58 2.53 2.61 0.27", "O 119 (Ga2Zn) 3.75 5.03 5.21 4.77 5.44 0.48", "Ga 11 (5 O, was 4 O) 3.82 9.6 8.3 8.4 8.8 0.54", "Zn 56 (4 O) 3.87 -13.4 26.8 27.2 27.0 0.30"]}, "run_times": ["r²SCAN ground state, with core levels and field gradients, in VASP, 2 runs (149 to 150 atoms): 446 to 489 s each on 16 vCPUs (AMD EPYC, Intel Xeon).", "LAK ground state, with core levels and field gradients, in VASP (149 atoms): 638 s on 16 vCPUs (Intel Xeon).", "HSE06 ground state, with core levels and field gradients, in VASP (149 atoms): 2,633 s on 16 vCPUs (AMD EPYC)."]}